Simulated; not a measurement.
{"formula": "C9H11FN6O2", "space_group": "P-1", "property": "Bader charges", "method": {"name": "r²SCAN+rVV10, with Bader's analysis of the density", "program": "our DFT code", "known_error": "In our tests on over 100 crystals, our DFT code's and VASP's mean charges of an element differed by 0.01 e in the median, and by about 0.3 e at most, in perchlorates, where our DFT code's match a calculation with all the electrons."}, "notes": ["Sites are numbered by element in the order of the structure's list, and are given only where an element's atoms differ by 0.05 e or more.", "A Bader charge is not an oxidation state: in a salt it's usually smaller, and in an alloy it also counts how the atoms share the space.", "Our own script averages the atoms' charges, and gives any maximum of the density on a bond between two like atoms of a non-metal or metalloid to those atoms.", "The remaining notes are on the crystal's structure and ground state.", "In a crystal of molecules, the gap in r²SCAN+rVV10 was typically 35 to 45% narrower than by G₀W₀ in our tests."], "structure": {"cell": {"a": 4.336, "b": 10.149, "c": 12.439, "alpha": 76.25, "beta": 88.43, "gamma": 81.62}, "sites": [["C", "2i", 0.0156, 0.2048, 0.1585], ["C", "2i", 0.066, 0.8078, 0.9483], ["C", "2i", 0.0882, 0.6466, 0.3474], ["C", "2i", 0.1934, 0.2999, 0.1673], ["C", "2i", 0.2292, 0.3643, 0.9702], ["C", "2i", 0.3328, 0.842, 0.2586], ["C", "2i", 0.3608, 0.745, 0.4547], ["C", "2i", 0.4331, 0.8442, 0.3654], ["C", "2i", 0.4754, 0.7374, 0.5682], ["H", "2i", 0.0779, 0.7352, 0.178], ["H", "2i", 0.1421, 0.5136, 0.5933], ["H", "2i", 0.1803, 0.4441, 0.7393], ["H", "2i", 0.2576, 0.3178, 0.2454], ["H", "2i", 0.3024, 0.9042, 0.037], ["H", "2i", 0.2812, 0.7361, 0.6261], ["H", "2i", 0.3393, 0.9582, 0.8918], ["H", "2i", 0.3651, 0.3582, 0.4044], ["H", "2i", 0.4023, 0.1767, 0.4296], ["H", "2i", 0.4356, 0.4523, 0.0828], ["H", "2i", 0.4254, 0.0791, 0.6268], ["O", "2i", 0.3387, 0.4386, 0.8866], ["O", "2i", 0.3927, 0.9216, 0.17], ["N", "2i", 0.0436, 0.2721, 0.9612], ["N", "2i", 0.0801, 0.4495, 0.6648], ["N", "2i", 0.1545, 0.7405, 0.2555], ["N", "2i", 0.1898, 0.6459, 0.4475], ["N", "2i", 0.2524, 0.8958, 0.9588], ["N", "2i", 0.2986, 0.3791, 0.0739], ["F", "2i", 0.0956, 0.8772, 0.7519]], "relaxed_in": "r²SCAN+rVV10", "starting_structure": "a measured one from the Crystallography Open Database"}, "values": {"mean_charges_e": {"C": 0.87, "H": 0.31, "O": -1.27, "N": -1.34, "F": -0.69}, "charges_of_unlike_sites_e": {"C1": 0.56, "C2": 1.25, "C3": 1.72, "C4": 0.54, "C5": 1.94, "C6": 1.37, "C7": 0.52, "C8": -0.02, "C9": -0.03, "H1": 0.52, "H2": 0.5, "H3": 0.5, "H4": 0.12, "H5": 0.52, "H6": 0.04, "H7": 0.52, "H8": 0.05, "H9": 0.02, "H10": 0.54, "H11": 0.07}, "mean_basin_volumes_Å3": {"C": 7.6, "H": 4.5, "O": 16.8, "N": 14.7, "F": 16.0}}, "ground_state": {"method": "r²SCAN+rVV10", "program": "our DFT code", "energy_above_hull_meV_per_atom": 151, "magnetic_order": "none"}, "notes_on_the_results": {"notes": ["The basins leave out 3% of the cell, where the density is under 0.001 electrons per bohr³.", "The remaining notes are on the crystal's structure and ground state.", "Its volume ends 6% smaller than in the measured structure from which it began. The calculation leaves out thermal and zero-point expansion."]}, "run_times": {"this_property": ["Our DFT code, r²SCAN+rVV10 single point with Bader charges (58 atoms, 96 k-points): 38 s on 16 vCPUs (AMD EPYC)."]}}